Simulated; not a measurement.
{"formula": "NiMn2Ti3(PO4)6", "space_group": "R3", "property": "surface energy and band edges", "of": {"face": "(0 1 -1 2)", "terminations": ["half a plane of Mn, with O at 0.09 Å beneath it as cut", "half a plane of Mn, with 2 O at 0.13 Å beneath it as cut"]}, "method": {"name": "r²SCAN+U (U = 2.4 eV on Ni, 1.7 eV on Mn and 1.4 eV on Ti) on a slab", "program": "dft"}, "notes": ["The cut leaves half of one plane on each side, and a face that ends in a whole plane can have very different values.", "The cut breaks 8.2 Mn–O (2.16 to 2.27 Å), 4.1 Ti–O (2.01 to 2.07 Å) and 1.4 Ni–O (2.10 Å) bonds per nm², for the two new faces together.", "The slab's two sides differ, so its energy and stress are their means, and any pair of numbers is in the order of the terminations.", "With a U, the d or f electrons at a face may have several states, and no other was sought.", "The slab is bare and stoichiometric. A learned potential (PET-OMat) chose its cut.", "The remaining notes are on the crystal's structure and ground state.", "In our tests on oxides, the gap in r²SCAN with a U missed measured ones by 0.5 eV on average, and was about as often too wide as too narrow.", "r²SCAN+U can choose the wrong magnetic order, or give one to a crystal that really has none."], "caution": "Some of these results are doubtful; see the notes after them.", "structure": {"cell": {"a": 8.566, "c": 20.934}, "sites": [["Ni", "3a", 0, 0, 0.0019], ["Mn", "3a", 0, 0, 0.1403], ["Mn", "3a", 0, 0, 0.6426], ["Ti", "3a", 0, 0, 0.2872], ["Ti", "3a", 0, 0, 0.4977], ["Ti", "3a", 0, 0, 0.7906], ["P", "9b", 0.0003, 0.2932, 0.8961], ["P", "9b", 0.0028, 0.7085, 0.3935], ["O", "9b", -0.0006, 0.1879, 0.8355], ["O", "9b", 0.0035, 0.8117, 0.3331], ["O", "9b", 0.0224, 0.8256, 0.4518], ["O", "9b", 0.0048, 0.1771, 0.5616], ["O", "9b", 0.0292, 0.8339, 0.069], ["O", "9b", 0.1362, 0.4587, 0.6231], ["O", "9b", 0.1736, 0.4804, 0.8888], ["O", "9b", 0.1709, 0.6868, 0.3884]], "relaxed_in": "r²SCAN+U (U = 2.4 eV on Ni, 1.7 eV on Mn and 1.4 eV on Ti)", "starting_structure": "a calculated one from the Materials Project", "slab": {"atoms": 108, "thickness_A": 18.2, "surface_cell": {"a": 8.55, "b": 8.57, "gamma": 90.0}}}, "values": {"mean_surface_energy_J_per_m2": null, "ionisation_energy_eV": null, "electron_affinity_eV": null}, "ground_state": {"method": "r²SCAN+U", "program": "dft", "energy_above_hull_meV_per_atom": 12, "magnetic_order": "ferromagnetic", "kind_of_order_is_decided_in_this_method": false}, "notes_on_the_results": {"notes": ["As cut, the slab has an electric field inside, from a polar cut or from charge that passes between its sides, and it wasn't relaxed. Another termination of this face needn't have one. Such a field tilts a slab's levels, and makes its energy depend on its thickness. So its figures are unreliable, and none is given as a value.", "The remaining notes are on the crystal's structure and ground state.", "The magnetic order is undecided, since the lowest states are too close to rank with confidence."], "on_the_method": {"known_error": "None applies, since it gives no value."}}, "run_times": {"this_property": ["The learned potential PET-OMat, first guess at the structure, which DFT may not use (36 atoms): 15 s on 4 vCPUs (AMD EPYC).", "The learned potential PET-OMat, screening and relaxations of candidate slabs, 11 runs: from 7 s (at most 96 atoms) to 24 min (at most 200 atoms, 12 faces) on 16 vCPUs (AMD EPYC), summing to 56 min.", "r²SCAN+U single point, 23 runs (spin-polarised): from 25 s (36 atoms, 36 k-points) to 32 min (216 atoms, 6 k-points, cell with vacuum) on 16 vCPUs, summing to 2.6 h.", "r²SCAN+U single point, 7 runs (spin-polarised, cell with vacuum): from 24 min to 64 min (both of those: 180 atoms, 28 k-points) on 32 vCPUs (Intel Xeon), summing to 5.4 h.", "r²SCAN+U relaxation in a fixed cell, 2 runs (spin-polarised, cell with vacuum): 2.5 min (108 atoms, 4 k-points, 7 steps) and 24 min (180 atoms, 6 k-points, 9 steps) on 16 vCPUs (AMD EPYC).", "r²SCAN+U relaxation in a fixed cell (180 atoms, 15 k-points, spin-polarised, cell with vacuum, 3 steps): 19 min on 32 vCPUs (Intel Xeon).", "r²SCAN+U single point with band energies (180 atoms, 28 k-points, bands at 17 k-points, spin-polarised, cell with vacuum): 48 min on 32 vCPUs (Intel Xeon).", "r²SCAN+U single point with band energies (36 atoms, 16 k-points, bands at 1 k-point, spin-polarised): 28 s on 4 vCPUs (AMD EPYC).", "HSE06 single point with band energies (36 atoms, 16 k-points, bands at 2 k-points, spin-polarised): 1.9 min on 16 vCPUs (AMD EPYC).", "HSE06 single point (108 atoms, 6 k-points, spin-polarised, cell with vacuum): 49 min on 16 vCPUs (Intel Xeon).", "Together these used 285 vCPU-hours.", "These runs were for 7 cuts of its faces together."]}}